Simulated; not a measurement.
{"formula": "HfCr2", "space_group": "Cmcm", "property": "Bader charges", "method": {"name": "r²SCAN, with Bader's analysis of the density", "program": "our DFT code", "known_error": "In our tests on over 100 crystals, our DFT code's and VASP's mean charges of an element differed by 0.01 e in the median, and by about 0.3 e at most, in perchlorates, where our DFT code's match a calculation with all the electrons."}, "notes": ["Sites are numbered by element in the order of the structure's list, and are given only where an element's atoms differ by 0.05 e or more.", "A Bader charge is not an oxidation state: in a salt it's usually smaller, and in an alloy it also counts how the atoms share the space.", "Our own script averages the atoms' charges, and gives any maximum of the density on a bond between two like atoms of a non-metal or metalloid to those atoms.", "Electrons between the atoms, as in an electride, count as an atom's unless the density has a maximum there.", "The values leave out spin–orbit coupling.", "The remaining notes are on the crystal's structure and ground state.", "r²SCAN puts the magnetic metals Cr, Fe and Co too low in energy beside many of their compounds, so one that has been made can seem unstable, most of all where that element is among its competing phases.", "r²SCAN can give a metal moments that are too large, or that the real one lacks, and can choose the wrong order."], "caution": "The crystal's structure or ground state is in some doubt; see the notes after the results.", "structure": {"cell": {"a": 5.241, "b": 8.635, "c": 16.711}, "sites": [["Hf", "8f", 0, 0.1489, 0.1561], ["Hf", "8f", 0, 0.4872, 0.0936], ["Cr", "4a", 0, 0, 0], ["Cr", "4c", 0, 0.6384, 0.25], ["Cr", "8d", 0.25, 0.25, 0], ["Cr", "8f", 0, 0.1833, 0.6248], ["Cr", "8g", 0.2486, 0.3959, 0.25]], "relaxed_in": "r²SCAN", "starting_structure": "a calculated one from the Materials Project"}, "values": {"mean_charges_e": {"Hf": 1.13, "Cr": -0.56}, "charges_of_unlike_sites_e": {"Cr1": -0.56, "Cr2": -0.59, "Cr3": -0.58, "Cr4": -0.58, "Cr5": -0.53}, "mean_basin_volumes_Å3": {"Hf": 15.6, "Cr": 15.8}}, "ground_state": {"method": "r²SCAN", "program": "our DFT code", "energy_above_hull_meV_per_atom": 99, "magnetic_order": "ferrimagnetic"}, "notes_on_the_results": {"notes": ["The remaining notes are on the crystal's structure and ground state.", "The crystal's relaxation began in space group P6_3/mmc with 24 atoms in the primitive cell, and didn't keep that symmetry.", "Another structure of this formula, one from the Materials Project in space group Fd-3m, lies 14 meV per atom below the crystal."]}, "run_times": {"this_property": ["Our DFT code, r²SCAN single point with Bader charges (24 atoms, 300 k-points, spin-polarised): 2.0 min on 16 vCPUs (AMD EPYC)."]}}